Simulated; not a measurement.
{"formula": "C10H9O3N2Cl·H2O", "space_group": "P1", "property": "spin–orbit splittings at the band edges", "method": {"name": "r²SCAN with spin–orbit coupling", "program": "dft", "known_error": "In our tests on 11 semiconductors with no atom heavier than tellurium, r²SCAN's split-off energies were typically 5% under the measured ones (in Carrier and Wei, arXiv:cond-mat/0403409), while its gaps are usually too narrow, and its spin splittings have had only one test against measurement (Sakano et al., arXiv:1205.3005)."}, "notes": ["The bands, and so the gap, were made self-consistent with spin–orbit coupling, with no atom moved.", "Coordinates of k are in the reciprocal axes of the conventional cell.", "The remaining notes are on the crystal's structure and ground state.", "In a crystal of molecules, the gap in r²SCAN+rVV10 was typically 35 to 45% narrower than by G₀W₀ in our tests."], "values": {"r²SCAN_gap_without_the_coupling_eV": 3.01, "r²SCAN_gap_with_the_coupling_eV": 3.01, "valence_top_at": "zone-boundary point k = (0, 0, 0.5)", "conduction_bottom_at": "zone-boundary point k = (0, 0, 0.5)", "valence_spin_splitting_meV": 0, "valence_spin_splitting_coefficient_α_eV_Å": "under 0.05", "conduction_spin_splitting_meV": 0, "conduction_spin_splitting_coefficient_α_eV_Å": "under 0.05"}, "structure": {"cell": {"a": 6.519, "b": 6.813, "c": 6.961, "alpha": 74.84, "beta": 81.81, "gamma": 61.64}, "sites": [["C", "1a", 0, 0, 0], ["C", "1a", 0.0094, 0.3719, 0.3891], ["C", "1a", 0.0858, 0.3786, 0.8687], ["C", "1a", 0.2097, 0.9764, 0.9059], ["C", "1a", 0.2548, 0.1648, 0.8383], ["C", "1a", 0.4846, 0.1237, 0.7422], ["C", "1a", 0.585, 0.6821, 0.4061], ["C", "1a", 0.7624, 0.4385, 0.458], ["C", "1a", 0.8337, 0.2155, 0.0265], ["C", "1a", 0.8746, 0.4049, 0.9618], ["H", "1a", 0.0366, 0.7355, 0.4407], ["H", "1a", 0.0862, 0.0455, 0.4485], ["H", "1a", 0.1166, 0.527, 0.8232], ["H", "1a", 0.3413, 0.8104, 0.8831], ["H", "1a", 0.3751, 0.472, 0.6105], ["H", "1a", 0.44, 0.6993, 0.3294], ["H", "1a", 0.5127, 0.7511, 0.5393], ["H", "1a", 0.6593, 0.7872, 0.3101], ["H", "1a", 0.7439, 0.5718, 0.9829], ["H", "1a", 0.9078, 0.872, 0.6064], ["H", "1a", 0.9658, 0.8539, 0.0524], ["O", "1a", 0.0561, 0.8137, 0.531], ["O", "1a", 0.0771, 0.5175, 0.3247], ["O", "1a", 0.155, 0.1552, 0.3986], ["O", "1a", 0.6461, 0.9293, 0.7542], ["N", "1a", 0.513, 0.3118, 0.6384], ["N", "1a", 0.727, 0.2713, 0.5628], ["Cl", "1a", 0.5694, 0.2511, 0.1428]], "relaxed_in": "r²SCAN+rVV10", "starting_structure": "a measured one from the Crystallography Open Database"}, "ground_state": {"method": "r²SCAN+rVV10", "program": "dft", "energy_above_hull_meV_per_atom": 255, "magnetic_order": "none"}, "notes_on_the_results": {"notes": ["Without the coupling, neither edge is a threefold level that lies clear of the other bands, so no split-off energy is given.", "Spins at the valence edge: the band's two branches lie within 1 meV of each other. Near the zone-boundary point k = (0, 0, 0.5) they have no splitting that is linear in k, or one with a coefficient under 0.05 eV Å. The fit gives about 0.011, which is too small to be resolved here.", "Spins at the conduction edge: the band's two branches lie within 1 meV of each other. Near the zone-boundary point k = (0, 0, 0.5) they have no splitting that is linear in k, or one with a coefficient under 0.05 eV Å.", "The remaining notes are on the crystal's structure and ground state.", "Its volume ends 5% smaller than in the measured structure from which it began. The calculation leaves out thermal and zero-point expansion."]}, "run_times": {"this_property": ["r²SCAN single point, 2 runs (28 atoms): 7 s (48 k-points) and 22 s (180 k-points) on 16 vCPUs (AMD EPYC).", "r²SCAN single point with band energies, 2 runs (28 atoms, 48 k-points): 12 s (bands at 45 k-points) and 22 s (bands at 154 k-points) on 16 vCPUs (AMD EPYC).", "r²SCAN+SOC single point with band energies (28 atoms, 48 k-points, with a search for the band edges over many further k-points): 47 s on 16 vCPUs (AMD EPYC).", "Together these used 29 vCPU-minutes."]}}